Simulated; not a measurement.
{"formula": "Cu2TiTe3", "space_group": "C2/m", "property": "point defect", "of": {"defect": "I on Te's site", "site": ["Te", "4i", 0.0859, 0, 0.8317]}, "method": {"name": "r²SCAN supercell at one k-point, searched from several starting structures in PBEsol, corrected for its size, and set against HSE06's band edges", "program": "VASP 6.6.1, with our DFT code for the band edges and the permittivity, and pydefect 0.10.1 for the correction", "known_error": "Twenty donors' levels were 0.15 eV from measured ones on average, but the seven deeper than 0.1 eV were 0.4 off and the worst 1.4; formation energies were 0.5 eV off for Schottky and Frenkel pairs, nearly all in halides, and a like calculation of neutral oxygen vacancies was 0.8 eV off; those tests had no host whose gap r²SCAN closes."}, "notes": ["I₂ is taken as no richer than at 1000 K and 1 bar, and all else is at 0 K.", "Only the nearest neighbours are listed, so longer bonds may be left out.", "The remaining notes are on the crystal's structure and ground state.", "r²SCAN puts Cu's and Ag's filled d levels too high, so such a compound's gap is typically 0.6 to 1.1 eV too narrow, and can close."], "caution": "Some of these results are doubtful; see the notes after them.", "values": {"host_band_gap_eV": 0.4, "stable_charges": [1, 0], "transition_levels": [{"charges": "+1/0", "above_valence_band_eV": 0.28, "below_conduction_band_eV": 0.11}], "formation_energy_with_fermi_level_at_valence_band_top_eV": {"+1": 0.74, "0": 1.03}, "formation_energy_with_fermi_level_in_mid_gap_eV": 0.94, "growth_for_these_energies": {"favours_the_defect": "most", "chemical_potentials_from_elements_at_0_K_eV": {"I": -1.06, "Te": -0.46}, "in_equilibrium_with": ["elemental Cu", "I₂ gas at 1000 K and 1 bar", "solid TiTe₂ from the Materials Project"]}, "unpaired_electrons": {"+1": 0, "0": 1}}, "structure": {"cell": {"a": 19.987, "b": 4.003, "c": 7.179, "beta": 97.69}, "sites": [["Cu", "4i", 0.0456, 0, 0.1521], ["Cu", "4i", 0.2852, 0, 0.575], ["Ti", "4i", 0.3537, 0, 0.9393], ["Te", "4i", 0.0859, 0, 0.8317], ["Te", "4i", 0.2481, 0, 0.2117], ["Te", "4i", 0.4158, 0, 0.6369]], "relaxed_in": "r²SCAN", "starting_structure": "a measured one from the Crystallography Open Database"}, "ground_state": {"method": "r²SCAN", "program": "our DFT code", "energy_above_hull_meV_per_atom": 0, "magnetic_order": "none"}, "notes_on_the_results": {"notes": ["Charges from +1 to −1 were calculated, in a supercell of 48 atoms whose images lie 10.8 Å apart. There, at one mean-value k-point, away from Γ, VASP relaxed twelve defect structures with PBEsol, and then, with r²SCAN, the best at each charge that the defect held. A relaxation stops, often at its first step in the second functional, once it is predicted to gain under 4 meV more in the first or 8 meV in the second, and that gain is counted. One that runs out of steps may have up to 50 meV left. The size correction (after Kumagai and Oba) uses a static permittivity of 14 to 35 by axis, from our DFT code's perturbation theory with r²SCAN. That functional gives this crystal next to no gap, so the permittivity is a rough one, from a coarse k-mesh that avoids the points of high symmetry. Of three sites it is on the one that is lowest at a charge of +1, by 0.05 and 0.35 eV in PBEsol. Its other charges were started only there, and on another site its levels may differ.", "Aligned by the mean electrostatic potential, HSE06's valence-band top lies 0.25 eV below r²SCAN's, and its conduction-band bottom 0.11 eV above r²SCAN's, whose gap is 0.04 eV with the supercell's settings. Since its bands meet or nearly do, r²SCAN's edges needn't be the same states as HSE06's, so whatever rests on them is rough. Spin–orbit coupling is left out, and may narrow that gap by up to a few tenths of an eV. Unless it is said below, a deep level stays put while those edges move, so its depth changes by that edge's shift.", "At a charge of +1, it has 2 Cu at 2.58 to 2.75 Å and 2 Ti at 2.88 Å, where Te had 2 Cu at 2.54 to 2.65 Å and 2 Ti at 2.76 Å. At a charge of 0, with one unpaired electron and 58% of the atoms' spin on one Ti, it has 2 Cu at 2.60 to 2.76 Å and 2 Ti at 2.90 to 2.95 Å, where Te had 2 Cu at 2.54 to 2.65 Å and 2 Ti at 2.76 Å.", "At a charge of −1 the extra electrons spread widely from each of the search's usual starting structures that settled in PBEsol, whose conduction band lies too low. A DX centre isn't ruled out.", "The remaining notes are on the crystal's structure and ground state.", "Spin–orbit coupling takes the ground state's density of states at the Fermi level from 0.03 to 0.06 per eV per atom."]}, "run_times": {"this_property": ["Our DFT code, r²SCAN single point (12 atoms, 36 k-points): 7 s on 4 vCPUs (Intel Xeon 6975P-C).", "Our DFT code, HSE06 single point with band energies, 4 runs (12 atoms, 64 k-points): from 3.5 min (bands at 11 k-points) to 7.4 min (bands at 9 k-points) on 16 vCPUs, summing to 22 min.", "Our DFT code, HSE06 single point (12 atoms, 64 k-points): 2.6 min on 16 vCPUs (AMD EPYC).", "Our DFT code, r²SCAN single point with band energies (12 atoms, 80 k-points, bands at 4 k-points): 19 s on 4 vCPUs (AMD EPYC).", "Our DFT code, r²SCAN DFPT permittivity and Born charges with their ground state (12 atoms, 36 k-points): 3.2 min on 16 vCPUs (AMD EPYC).", "Our DFT code, r²SCAN DFPT Γ-point phonons with their ground state (12 atoms, 36 k-points): 15 min on 16 vCPUs (AMD EPYC).", "pydefect, finite-size charge corrections, 11 runs: 2 to 5 s each on 4 vCPUs (AMD EPYC), summing to 33 s.", "Its runs, timed or not, include those on the perfect crystal, and any on an element, but not those behind its hull of competing phases."]}}